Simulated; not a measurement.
{"material": "amorphous W₅₁Y₂₀P₁₇Al₁₂", "nominal_atomic_percent": {"Al": 12.0, "P": 17.0, "W": 51.0, "Y": 20.0}, "how_its_cells_were_made": "The learned potential PET-MAD-S 1.6 cooled 6 melts of about 100 atoms (starting temperature 2900 to 3300 K) at 32 to 36 K/ps, with its pressure corrected to DFT's, to 45% of their starting temperature, and then to 300 K in a few ps. VASP, in r²SCAN at one k-point, without spin, then relaxed each glass's atoms and volume at 0 K. So fast a quench leaves more disorder than a real glass has, and the composition may really crystallise or unmix.", "caution": "Some of these results are doubtful; see the notes after them.", "cell": "Number 1 of 6. One cell's values scatter about the glass's.", "atoms_in_the_cell": {"Al": 12, "P": 17, "W": 50, "Y": 19}, "structure": {"method": "A learned potential's quench, relaxed in r²SCAN by VASP.", "cubic_cell_side_angstrom": 12.194, "positions_angstrom": {"Al": [[2.4, 9.13, 12.02], [5.35, 4.91, 11.19], [1.33, 5.96, 8.67], [10.7, 7.81, 6.76], [0.96, 8.39, 9.85], [5.96, 12.09, 1.53], [1.33, 0.2, 1.88], [5.08, 5.16, 1.78], [5.07, 4.8, 4.29], [10.35, 8.01, 11.05], [1.08, 3.03, 1.34], [5.96, 11.05, 8.97]], "P": [[9.3, 9.97, 1.5], [2.14, 4.24, 10.25], [2.72, 3.7, 5.14], [5.54, 9.03, 10.45], [11.04, 3.84, 0.25], [3.16, 6.82, 0.92], [8.86, 10.03, 5.4], [3.65, 1.92, 0.26], [0.29, 1.2, 8.49], [11.13, 3.47, 6.47], [6.09, 1.58, 9.21], [0.27, 10.46, 4.66], [8.77, 5.04, 9.07], [9.56, 0.73, 11.17], [2.43, 7.38, 4.69], [4.26, 8.67, 7.07], [11.83, 6.18, 2.89]], "W": [[1.24, 11.02, 8.91], [7.35, 3.89, 2.91], [10.77, 11.97, 9.33], [9.89, 2.72, 2.55], [7.54, 1.24, 3.18], [10.95, 10.76, 6.59], [10.37, 1.12, 6.98], [10.93, 9.47, 8.92], [3.9, 10.62, 2.49], [11.23, 1.4, 0.8], [8.29, 0.59, 8.95], [8.22, 7.66, 5.9], [2.39, 11.7, 4.31], [7.25, 6.58, 3.1], [5.91, 2.88, 0.63], [8.82, 7.61, 8.7], [4.51, 7.35, 3.27], [8.19, 0.19, 5.67], [9.59, 5.51, 11.21], [3.1, 4.26, 0.21], [8.51, 10.26, 7.84], [9.78, 5.2, 4.33], [9.74, 5.36, 1.81], [8.71, 0.11, 1.14], [4.01, 9.39, 4.69], [7.03, 0.99, 11.42], [7.36, 5.38, 0.53], [3.45, 9.64, 9.13], [7.92, 2.87, 7.56], [4.26, 2.72, 10.22], [6.28, 10.15, 6.18], [6.99, 6.86, 10.52], [6.3, 2.42, 5.18], [6.02, 0.53, 7.03], [8.71, 2.89, 0.24], [11.05, 6.43, 9.07], [9.12, 2.75, 5.09], [1.06, 12.18, 6.55], [5.36, 3.29, 7.59], [8.65, 7.61, 0.89], [6.37, 8.4, 8.3], [5.87, 7.37, 5.56], [5.31, 12.02, 4.36], [3.69, 11.07, 6.77], [7.24, 4.98, 5.62], [9.55, 5.29, 6.92], [3.69, 0.69, 8.55], [3.6, 1.48, 5.88], [6.7, 5.7, 8.03], [7.33, 3.59, 10.24]], "Y": [[2.27, 5.24, 2.99], [5.57, 8.28, 0.77], [1.41, 8.84, 2.7], [8.16, 10.12, 10.99], [1.92, 3.18, 7.78], [0.39, 5.68, 5.71], [10.64, 3.03, 9.59], [0.46, 6.18, 0.05], [10.31, 8.29, 3.66], [3.71, 5.94, 6.7], [1.4, 1.52, 10.94], [4.12, 11.58, 11.46], [11.58, 10.62, 12.07], [10.42, 11.89, 3.54], [3.98, 2.14, 2.94], [0.44, 2.24, 4.41], [3.66, 6.83, 10.25], [7.13, 9.78, 3.25], [1.36, 8.88, 6.74]]}}, "density": {"method": "The volume that VASP's r²SCAN gave after the learned potential's quench.", "known_error": "Against 31 measured amorphous metals it was 3% high on average, and its root-mean-square error in a change was 9%.", "g_per_cm3": 10.7}, "resistivity": {"method": "Calculated by the Kubo–Greenwood formula, in r²SCAN without spin, by our plane-wave PAW DFT code, at 500 eV on a shifted 3×3×3 mesh. The formula's delta function is broadened to a half-width of 0.1 eV at 1/e of its height. The conductivity is averaged over the axes. The structure is VASP's relaxed one, with no thermal motion, so the temperature enters only by the Fermi function. Spin–orbit coupling, localisation beyond the cell, and a real sample's impurities, voids and surfaces are left out.", "known_error": "It narrowly missed our bar on 93 measured amorphous metals with under 40% of Mn, Fe and Co. It was about 10% low on average, and the root-mean-square error of the logarithm was 26% (32% among films), against 53% for one constant. By a split made afterwards, the 71 that are based on transition metals give 21% against 28%, with 83% of clearly different pairs in the right order, where our bar is 85%. All ten that measure over 300 µΩ cm came out at 0.4 to 0.7 of that. Only one of the 93 held nitrogen, and none was a boride or phosphide of an early transition metal.", "cautions": ["Some of these results are doubtful; see the notes after them."], "at_300_k_microohm_cm": 238.0, "at_other_broadenings_microohm_cm": {"0.05 eV": 280.0, "0.2 eV": 222.0, "0.4 eV": 205.0}, "notes_on_the_results": {"cautions": ["In this cell, the program found no broadening at which the conductivity is level at 300 K.", "The ten checked alloys that were calculated at over 200 µΩ cm came out at 0.5 to 1.4 of their measured values, and mostly too low."]}}, "density_of_states": {"method": "Our sums over the same levels, in r²SCAN without spin, by our plane-wave PAW DFT code, each broadened by exp(−x²/s²) with s = 0.15 eV, and counting both spins.", "known_error": "It wasn't checked against measurements. A measured Sommerfeld coefficient is larger than the bare one, by the electrons' coupling to vibrations and spins.", "at_the_fermi_level_per_ev_and_atom": 0.55}, "notes_on_the_results": {"caution": ["Some or all of this alloy's cells have partly unmixed, into domains about as wide as a cell. So the values can depend on the cell's size, and needn't be a uniform glass's."]}, "run_times": ["r²SCAN ground state and Kubo–Greenwood sums in our DFT code (98 atoms): 240 s on 16 vCPUs (AMD EPYC)."]}